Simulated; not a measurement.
{"formula": "Na4PbPd3O8", "space_group": "C2/m", "property": "relaxed structure and formation energy", "method": {"name": "r²SCAN", "program": "our DFT code", "known_error": "On oxides and halides in our tests, it missed measured formation enthalpies by 0.07 eV per atom and volumes by 1% on average. Its competing phases and elements may have used any of our builds. Put on one zero, their energies agreed within 0.13 meV per atom in nine of ten, but about one magnetic run in fifty ended in another state."}, "notes": ["A learned potential took the relaxation's first steps, and DFT finished it. No distortion of lower symmetry was looked for, except any that an order of spins or orbitals brings, so the crystal may be unstable against one.", "The values with spin–orbit coupling rest on a further run, with no atom moved. All the others leave it out. In our tests on six compounds, our DFT code and VASP differed by 0.01 eV per atom on average in the coupling's effect on the formation energy.", "The hull is built from a list of measured and predicted phases of these elements, in the same method. Most of those were relaxed by a learned potential and then loosely by DFT, which in a few left the potential's cell as it was.", "In our tests the cohesive energies of 22 transition metals missed by 0.4 eV per atom on average, and a compound carries its elements' errors in proportion.", "Without spin–orbit coupling, which lowers free atoms of Tl, Pb, Bi and Po, the cohesive energy is too high.", "A label such as Na1 counts that element's sites, in the structure's order.", "The formation energy is relative to bcc Na, fcc Pb, fcc Pd (ferromagnetic in r²SCAN, unlike the real metal; the moments lower that metal by about 10 meV per Pd atom) and O₂ molecules.", "Our list of phases has no other structure of this formula, so none was compared."], "caution": "Some of these results are doubtful; see the notes after them.", "structure": {"cell": {"a": 11.998, "b": 6.118, "c": 6.162, "beta": 117.15}, "sites": [["Na", "2a", 0, 0, 0], ["Na", "2b", 0, 0.5, 0], ["Na", "4f", 0.25, 0.25, 0.5], ["Pb", "2c", 0, 0, 0.5], ["Pd", "2d", 0, 0.5, 0.5], ["Pd", "4e", 0.25, 0.25, 0], ["O", "4i", 0.2093, 0, 0.7573], ["O", "4i", 0.3119, 0, 0.2497], ["O", "8j", 0.0359, 0.2637, 0.31]], "relaxed_in": "r²SCAN", "before_relaxation": {"source": "a calculated one from the Alexandria database", "space_group": "C2/m", "cell": {"a": 12.246, "b": 6.207, "c": 6.256, "beta": 116.93}, "sites": [["Na", "2a", 0, 0, 0], ["Na", "2b", 0, 0.5, 0], ["Na", "4f", 0.25, 0.25, 0.5], ["Pb", "2c", 0, 0, 0.5], ["Pd", "2d", 0, 0.5, 0.5], ["Pd", "4e", 0.25, 0.25, 0], ["O", "4i", 0.2083, 0, 0.7594], ["O", "4i", 0.3118, 0, 0.2468], ["O", "8j", 0.0376, 0.2635, 0.3122]]}}, "values": {"formation_energy_eV_per_atom": -1.137, "energy_above_hull_meV_per_atom": 61, "cohesive_energy_eV_per_atom": 3.77, "band_gap_eV": 0.95, "density_g_per_cm3": 6.16, "volume_Å3_per_atom": 12.58, "magnetic_order": "none", "formation_energy_with_spin_orbit_eV_per_atom": -1.124, "band_gap_with_spin_orbit_eV": 0.94, "dimensions_of_bonding": 3, "is_polar": false, "nearest_neighbours_Å": {"Pd–O": 2.03, "Pb–O": 2.15, "Na–O": 2.27}, "neighbours": {"Na1": "4 O at 2.38 Å [NaO₄ square, angles 85 to 95°]", "Na2": "6 O (4 at 2.27 and 2 at 3.11 Å), 2 Na at 3.06 Å and 2 Pd at 3.08 Å [2 more O at 3.26 Å]", "Na3": "6 O (2 at 2.29, 2 at 2.41 and 2 at 2.51 Å) [NaO₆ octahedron, angles 73 to 107°]", "Pb": "6 O (4 at 2.15 and 2 at 2.28 Å) [PbO₆ octahedron, angles 83 to 97°]", "Pd1": "6 O (4 at 2.03 and 2 at 2.07 Å) [PdO₆ octahedron]", "Pd2": "4 O (2 at 2.04 and 2 at 2.05 Å) [PdO₄ square, angles 83 to 97°]", "O1": "2 Pd at 2.04 Å (97° apart), 1 Pb at 2.28 Å and 3 Na (2 at 2.41 and 1 at 3.11 Å)", "O2": "3 Pd (2 at 2.05 and 1 at 2.07 Å) and 2 Na at 2.51 Å", "O3": "1 Pd at 2.03 Å, 1 Pb at 2.15 Å and 3 Na (1 at 2.27, 1 at 2.29 and 1 at 2.38 Å)"}, "shortest_distances_of_other_pairs_Å": {"Pb–Pd": 3.06, "Pd–Pd": 3.06, "Na–Pb": 3.08}, "lowest_mixture_of_other_formulas": [{"formula": "NaPd3O4", "space_group": "Pm-3n", "share_of_atoms": 0.4, "formation_energy_eV_per_atom": -0.891, "structure_is_from": "the Materials Project"}, {"formula": "Na2PbO3", "space_group": "C2/c", "share_of_atoms": 0.375, "formation_energy_eV_per_atom": -1.494, "structure_is_from": "the Materials Project"}, {"formula": "Na2PdO3", "space_group": "Fddd", "share_of_atoms": 0.225, "formation_energy_eV_per_atom": -1.252, "structure_is_by_analogy": true}], "energy_above_that_mixture_meV_per_atom": 61}, "notes_on_the_results": {"notes": ["Through its 4 O, Na1 shares edges with 2 Na and 2 Pb, and corners with 4 Na (Na–O–Na 98°) and 4 Pd. Through its 6 O, Na2 shares edges with 6 Na and 2 Pd, and corners with 6 Pb and 4 Pd. Through its 6 O, Na3 shares edges with 4 Na, 2 Pb and 4 Pd, and corners with 2 Na (Na–O–Na 98°) and 4 Pd. Through its 6 O, Pb shares edges with 6 Na and 2 Pd, and corners with 6 Na and 4 Pd. Through its 6 O, Pd1 shares edges with 6 Na and 2 Pb, and corners with 4 Na and 4 Pd (Pd–O–Pd 117°). Through its 4 O, Pd2 shares edges with 2 Na and 2 Pd, and corners with 6 Na, 2 Pb and 2 Pd (Pd–O–Pd 117°).", "No moments survive from a start with parallel spins.", "Whether the band gap is direct is left open, since the calculated cell is nearly 2 copies of a smaller one, whose bands it folds together.", "In our tests on compounds of Rh, Ir, Pd, Pt or Au with oxygen or a halogen, so narrow a gap in r²SCAN was typically 45 to 65% narrower than HSE06's, which may itself be too wide."]}, "run_times": {"relaxation_and_ground_state": ["The learned potential PET-MAD, first guess at the structure, which DFT may not use (16 atoms): 16 s on 4 vCPUs (AMD EPYC).", "Our DFT code, r²SCAN single point, 2 runs (16 atoms): 16 s (60 k-points) and 29 s (48 k-points, spin-polarised) on 4 vCPUs (Intel Xeon).", "Our DFT code, r²SCAN single point, 2 runs (16 atoms): 5 s (6×6×6 k-mesh) and 11 s (200 k-points) on 16 vCPUs.", "Our DFT code, r²SCAN relaxation (16 atoms, 96 k-points, 5 steps): 6 s on 16 vCPUs (AMD EPYC).", "Our DFT code, r²SCAN single point with band energies (16 atoms, 120 k-points, bands at 194 k-points): 12 s on 16 vCPUs (Intel Xeon).", "Our DFT code, r²SCAN single point with band energies, 2 runs (16 atoms, 120 k-points): 25 s (bands at 21 k-points) and 27 s (bands at 11 k-points) on 4 vCPUs (Intel Xeon).", "Our DFT code, r²SCAN+SOC single point with band energies (16 atoms, 60 k-points, bands at 11 k-points): 23 s on 16 vCPUs (Intel Xeon).", "Together these used 23 vCPU-minutes."]}}